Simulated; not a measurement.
{"title": "H₂O forming from OH and a neighbouring OH, on bare anatase TiO₂(001) (after 2 HCl)", "sort": "an anion's removal by a neighbour's proton", "process": "chemical etching, by neutral molecules or atoms in a vacuum, with no ions, light or solvent", "equation": "*OH + *OH → *O + H₂O(g)", "notation": "A star marks an atom that is bound to the rest of the solid, a dot a dangling bond, and (g) one molecule or atom in the gas.", "surface": "bare anatase TiO₂(001). The surface had already been through *Ti + *O + HCl(g) → *Ti–Cl + *O–H. Then came *Ti + *O + HCl(g) → *Ti–Cl + *O–H. Each earlier step gave the lowest such product that a search found, whatever its barrier. Their halogens were then tried in other places nearby, which gave the lower form from which the energies count. Paths were sought from the form before that move.", "series": [{"series": "An anion takes a neighbour's proton and leaves (the earlier steps: 2 × HCl)", "what_changes": "the surface and its site", "here": "bare anatase TiO₂(001); OH"}], "method": {"slab": "The slab was cut from the bulk crystal, with 4 trilayers, of which the lowest 2 are held. Its back is bare and relaxed. For this record DFT relaxed all but the 54 held atoms of the slab's 112 (Ti₃₆H₂O₇₂Cl₂), in a periodic cell of 11.33 by 11.33 Å at 90° (1.28 nm²) that is 22.5 Å high.", "dft": "Plane-wave PAW DFT, with a cutoff of 540 eV (around which the plane waves fade out), a 2×2 mesh of k-points shifted from Γ by 0.5 and 0.5 of a step, Gaussian smearing of 0.01 eV and a dipole correction. Each gas is one molecule in a box, at the same cutoff. Structures were converged on r²SCAN+rVV10's own forces, to 0.03 eV/Å unless a doubt says otherwise, by our optimiser, in which a learned potential only chooses the next point. Each energy is then a single point with a search for lower electronic states, magnetic ones included. The values in HSE06-D3(BJ), rev-vdW-DF2, RPBE and ωB97M-V are such single points on r²SCAN+rVV10's structures, and not those methods' own minima or saddles. RPBE has no dispersion term, so can put a state that dispersion binds, as it does a large adsorbed molecule, far too high.", "search": "Paths were searched with the potential PET-MAD (PET-MAD-S 1.6, learned from r²SCAN without spin), with D3(BJ) added. From 2 choices of reacting atoms it relaxed 124 poses with the bonds half made, tried to climb from 17 of them to saddles, and drove the bonds from 10 other starts, and found 27 paths, repeats included. 4 of the lowest paths were then tried in DFT. The record gives the lowest, preferring those without side reactions. Each saddle has a negative curvature in DFT, and was followed down on both sides. A lower path, or another reaction altogether, may exist. Beside those counts, a second search from 33 new starts, with another learned potential, offered DFT one further path. DFT also relaxed another form of the surface before the step, which was built from another halogen's case.", "zero_point_terms": "They are harmonic, from the vibrations of 15 atoms at and around the reacting bonds, with all the others held.", "warnings": "The optimiser's points go through the program's interface for dynamics, which can warn of a trajectory's energy whenever the search jumps to an unrelated structure. A real change of electronic state at a given structure shows against its single point, and is then listed as a doubt."}, "known_errors": ["This sort of step hasn't been checked against measurements. Where 17 saddles from the same search were set against experiments, mostly for small molecules on silicon and metals, r²SCAN+rVV10's energy from the gas was off by 0.38 eV on average (70% of their mean size), and too low in 16.", "In a random 44 steps with a whole barrier, a harder search from another seed moved that by a mean 0.04 eV (3%), and lowered no highest saddle by over 0.05 eV, but in two it found only a barrier 0.3 or 0.5 eV (5 or 48%) higher. Of eight with a partial or stray path, it lowered one by 1.05 eV (75% of those barriers' mean). Of 11 with no barrier, it gave a saddle in one. ", "Energies are electronic ones, extrapolated to no smearing, with no zero-point, thermal or entropy terms and no spin–orbit coupling. They hold for this slab and coverage, and the slab's size wasn't varied for this case.", "A surface that earlier steps prepared may not be in its lowest form. "], "doubts": ["This slab is the plain cut, which leaves out any reconstruction of the real clean face. An adsorbate can open its strained Ti–O–Ti bridges.", "Some of these results are doubtful; see the notes after them."], "reacting_bonds": {"mechanism_searched": "A proton moves from OH to OH, which leaves as H₂O.", "site_and_mechanism": "directly", "bonds_to_form": ["O101–H110"], "bonds_to_break": ["O100–H110"], "bonds_free_to_break_or_stay": ["O101–Ti91", "O101–Ti92"]}, "outcome": "One saddle was found on the path. The step's largest rise is from the path's end to the products apart.", "values": [{"quantity": "barrier, for a later part of the step", "definition": "The energy of the saddle less that of the surface before the step. The path itself starts 0.60 eV above the latter, and no barrier between those two was calculated.", "eV": {"r²SCAN+rVV10": 0.73, "HSE06-D3(BJ)": 0.65, "rev-vdW-DF2": 0.69, "RPBE": 0.68, "ωB97M-V": 0.79}, "agreement": "The slab's 4 methods with dispersion span 0.14 eV, or 19% of r²SCAN+rVV10's value.", "zero_point_term_to_add_eV": {"r²SCAN+rVV10": -0.14}}, {"quantity": "reverse barrier, for a part of the step", "definition": "The energy of the saddle less that of the path's end.", "eV": {"r²SCAN+rVV10": 0.85, "HSE06-D3(BJ)": 0.87, "rev-vdW-DF2": 0.8, "RPBE": 0.84, "ωB97M-V": 0.98}, "agreement": "The slab's 4 methods with dispersion span 0.18 eV, or 21% of r²SCAN+rVV10's value.", "zero_point_term_to_add_eV": {"r²SCAN+rVV10": -0.14}}, {"quantity": "largest rise"}, {"quantity": "reaction energy"}, {"quantity": "reaction energy to the lowest product found"}, {"quantity": "reaction energy before anything leaves"}, {"quantity": "desorption energy of what leaves", "definition": "The energy of the products apart less that of the path's end. It includes the surface's relaxation afterwards, and no barrier to it was searched for. In r²SCAN+rVV10 its surface after the step lies 0.44 eV above the lowest product found, so a better way to the gas may need up to that much less.", "eV": {"HSE06-D3(BJ)": 0.96, "rev-vdW-DF2": 0.87, "RPBE": 0.39, "ωB97M-V": 1.02}, "zero_point_term_to_add_eV": {"r²SCAN+rVV10": -0.12}}, {"quantity": "reaction energy, from a lower form of the surface"}], "states": {"about": "All of these are r²SCAN+rVV10's, unless a key names another method. An atom's number is its place in the cell, and a bonded neighbour is any atom within about 1.3 times the sum of the covalent radii, which at a saddle can be a mere contact. Energies count from the surface before the step, with any arriving gas far away. An imaginary wavenumber is from DFT's curvature along a direction that the optimiser's model gave, so its size is a lower limit. Stiff vibrations are the harmonic ones above 1300 cm⁻¹, of the atoms around the reacting bonds alone. A slab's gap and edges are those of the whole thin slab at its k-points, surface states and underside included, so they aren't the material's own. Those points omit Γ, so they can overstate even the slab's gap, and serve only to compare states. Where a molecule has no bound empty level, its LUMO is a state of its box. The dipole is the whole cell's, and is positive where its positive end is on top.", "in_order": [{"state": "the surface before the step", "is": "a minimum", "energy_eV": 0.0, "lengths_Å": {"O101–H110": 3.91, "O100–H110": 0.99, "O101–Ti91": 2.05, "O101–Ti92": 2.04}, "stiff_vibrations_per_cm": [3367, 3619], "bonded_neighbours_Å": {"Ti91": "O100 1.83, O88 1.85, O73 1.87, O82 1.92, O101 2.05", "Ti92": "O102 1.80, O74 1.86, O89 1.87, O83 1.91, O101 2.04", "O100": "H110 0.99, Ti91 1.83", "O101": "H112 0.97, Ti92 2.04, Ti91 2.05", "H110": "O100 0.99"}, "bader_charges_e": {"Ti91": 2.31, "Ti92": 2.32, "O100": -1.19, "O101": -1.24, "H110": 0.63}, "gap_eV": {"r²SCAN+rVV10": 2.3, "HSE06-D3(BJ)": 3.34}, "band_edges_from_the_vacuum_eV": {"r²SCAN+rVV10": {"highest_filled": -7.52, "lowest_empty": -5.23}, "HSE06-D3(BJ)": {"highest_filled": -8.17, "lowest_empty": -4.83}}, "dipole_e_Å": -0.7, "angles_deg": {"Ti92–O101–Ti91": 128}}, {"state": "the path's start", "is": "a minimum", "lengths_Å": {"O101–H110": 1.86, "O100–H110": 0.97, "O101–Ti91": 1.84, "O101–Ti92": 4.92}, "other_bonds_since_the_reactants": "Ti91–Cl111, Ti92–Cl111, Ti93–O100, Ti94–Cl109 and Ti99–O106 formed, and Ti93–Cl109, Ti94–O104, Ti98–O108 and Ti99–Cl111 parted"}, {"state": "the saddle", "is": "a saddle", "lengths_Å": {"O101–H110": 1.32, "O100–H110": 1.12, "O101–Ti91": 1.97, "O101–Ti92": 5.08}, "angles_deg": {"O100–H110–O101": 135, "Ti91–O101–H110": 75, "Ti92–O101–H110": 131}, "imaginary_wavenumber_per_cm": 816, "stiff_vibrations_per_cm": [1889, 3675], "bonded_neighbours_Å": {"Ti91": "O88 1.88, O82 1.96, O100 1.96, O101 1.97, O73 1.98, Cl111 2.58", "Ti92": "O102 1.81, O83 1.88, O74 1.89, O89 1.93, Cl111 2.34", "O100": "H110 1.12, Ti93 1.90, Ti91 1.96", "O101": "H112 0.97, Ti91 1.97", "H110": "O100 1.12"}, "bader_charges_e": {"Ti91": 2.33, "Ti92": 2.27, "O100": -1.21, "O101": -1.19, "H110": 0.64}, "gap_eV": {"r²SCAN+rVV10": 2.25, "HSE06-D3(BJ)": 3.34}, "dipole_e_Å": -0.62, "other_bonds_since_the_reactants": "Ti91–Cl111, Ti92–Cl111, Ti93–O100, Ti94–Cl109 and Ti99–O106 formed, and Ti93–Cl109, Ti94–O104, Ti98–O108 and Ti99–Cl111 parted"}, {"state": "the path's end", "is": "a minimum", "lengths_Å": {"O101–H110": 0.97, "O100–H110": 2.3, "O101–Ti91": 2.17, "O101–Ti92": 5.02}, "stiff_vibrations_per_cm": [1612, 3523, 3797], "bonded_neighbours_Å": {"Ti91": "O100 1.76, O88 1.91, O73 1.96, O82 1.96, O101 2.17, Cl111 2.79", "Ti92": "O102 1.81, O83 1.88, O74 1.90, O89 1.94, Cl111 2.32", "O100": "Ti91 1.76, Ti93 1.89", "O101": "H110 0.97, H112 0.98, Ti91 2.17", "H110": "O101 0.97"}, "bader_charges_e": {"Ti91": 2.31, "Ti92": 2.27, "O100": -1.09, "O101": -1.2, "H110": 0.61}, "gap_eV": {"r²SCAN+rVV10": 2.33, "HSE06-D3(BJ)": 3.43}, "dipole_e_Å": -0.4, "other_bonds_since_the_reactants": "Ti91–Cl111, Ti92–Cl111, Ti93–O100, Ti94–Cl109 and Ti99–O106 formed, and Ti93–Cl109, Ti94–O104, Ti98–O108 and Ti99–Cl111 parted"}, {"state": "the surface after the step", "is": "a minimum", "bonded_neighbours_Å": {"Ti91": "O100 1.77, O73 1.87, O88 1.92, O82 1.93, Cl111 2.55", "Ti92": "O102 1.80, O74 1.88, O83 1.88, O89 1.93, Cl111 2.48", "O100": "Ti91 1.77, Ti93 1.92"}, "bader_charges_e": {"Ti91": 2.27, "Ti92": 2.28, "O100": -1.1}, "gap_eV": {"r²SCAN+rVV10": 2.16, "HSE06-D3(BJ)": 3.24}, "band_edges_from_the_vacuum_eV": {"r²SCAN+rVV10": {"highest_filled": -7.3, "lowest_empty": -5.15}, "HSE06-D3(BJ)": {"highest_filled": -7.97, "lowest_empty": -4.73}}, "dipole_e_Å": -0.65, "other_bonds_since_the_reactants": "Ti91–Cl111, Ti92–Cl111, Ti93–O100, Ti94–Cl109 and Ti99–O106 formed, and Ti93–Cl109, Ti94–O104 and Ti99–Cl111 parted"}, {"state": "the leaving gas", "is": "a molecule of H₂O", "lengths_Å": {"O101–H110": 0.96}, "stiff_vibrations_per_cm": [1641, 3811, 3913], "bonded_neighbours_Å": {"O101": "H110 0.96, H112 0.96", "H110": "O101 0.96"}, "bader_charges_e": {"O101": -1.13, "H110": 0.57}, "homo_lumo_gap_eV": {"r²SCAN+rVV10": 7.22, "HSE06-D3(BJ)": 7.97}}]}, "structures": {"about": "Positions in Å of the reacting groups and the atoms that hold them, with the vacuum along +z. The minima and saddles are r²SCAN+rVV10's. The slab is periodic in its plane, so two bonded atoms may be printed a cell apart.", "the path's start": "O73 11.35 1.76 11.79; O74 11.31 5.70 11.64; O82 13.22 1.93 13.33; O83 13.18 5.99 13.19; O88 9.53 1.93 13.38; O89 9.43 5.84 13.21; Ti91 11.37 1.74 13.87; Ti92 11.32 6.04 13.49; Ti93 11.30 -2.00 13.44; O100 11.31 -0.23 14.25; O101 11.80 1.65 15.65; O102 11.26 7.71 14.21; H110 11.77 -0.13 15.11; Cl111 11.32 4.19 14.83; H112 12.56 2.12 16.03", "the saddle": "O73 11.34 1.73 11.78; O74 11.31 5.71 11.66; O82 13.22 1.93 13.30; O83 13.18 5.96 13.20; O88 9.51 1.95 13.35; O89 9.43 5.81 13.23; Ti91 11.33 1.73 13.76; Ti92 11.33 6.03 13.52; Ti93 11.31 -1.95 13.47; O100 11.33 -0.19 14.19; O101 11.78 1.45 15.67; O102 11.26 7.70 14.20; H110 11.71 0.24 15.15; Cl111 11.37 4.08 14.81; H112 12.61 1.82 16.02", "the path's end": "O73 11.35 1.71 11.76; O74 11.31 5.71 11.66; O82 13.23 1.91 13.31; O83 13.17 5.97 13.20; O88 9.51 1.94 13.33; O89 9.42 5.83 13.22; Ti91 11.34 1.58 13.72; Ti92 11.32 6.05 13.53; Ti93 11.30 -1.92 13.46; O100 11.30 -0.14 14.09; O101 11.95 1.61 15.80; O102 11.27 7.73 14.21; H110 12.22 0.71 16.02; Cl111 11.32 4.13 14.83; H112 12.74 2.17 15.98"}, "notes_on_the_results": {"doubts": ["The search met a form of the surface 0.22 eV below the one that it began from, and energies count from the lower. A state that doesn't share that form may be too high by about as much.", "The path's start lies 0.60 eV above the surface before the step. No path up to it was converged, so a higher saddle may lie there.", "By the path's start O101, O104, O106, Cl109 and Cl111 have already moved by over 1 Å, with Ti91–Cl111, Ti92–Cl111, Ti94–Cl109 and Ti99–O106 formed, and Ti92–O101, Ti93–Cl109, Ti94–O104 and Ti99–Cl111 parted. No saddle was located for that, and one may lie higher."]}, "run_times": ["search for the lowest product with the learned potential PET-MAD and D3(BJ), 2 runs (110 to 112 atoms): 296 to 627 s each on 16 vCPUs (AMD EPYC, Intel Xeon).", "r²SCAN+rVV10 relaxation, with the learned potential PET-MAD choosing the steps, 14 runs (108 to 112 atoms): 82 to 530 s each on 16 vCPUs (AMD EPYC, AMD EPYC 9755, Intel Xeon).", "r²SCAN+rVV10 single point, with a search for lower electronic states, 18 runs (108 to 112 atoms): 241 to 735 s each on 16 vCPUs (AMD EPYC, AMD EPYC 9755, Intel Xeon, Intel Xeon 6975P-C).", "r²SCAN+rVV10 relaxation of a molecule in the DFT code, with the learned potential PET-MAD choosing the steps, 2 runs (2 to 3 atoms): 11 to 23 s each on 8 vCPUs (AMD EPYC).", "r²SCAN+rVV10 single point of a molecule in the DFT code, with a search for lower electronic states, 2 runs (2 to 3 atoms): 15 to 23 s each on 8 vCPUs (AMD EPYC).", "relaxations with the learned potential PET-MAD and D3(BJ), 2 runs (112 atoms): 439 to 856 s each on 8 vCPUs (AMD EPYC).", "search for the step's paths with the learned potential PET-MAD and D3(BJ) (112 atoms): 1,795 s on 16 vCPUs (AMD EPYC).", "starts for a second search with the learned potential PET-MAD and D3(BJ) (112 atoms): 760 s on 8 vCPUs (AMD EPYC).", "searches for saddles and their ends with a learned potential, and not DFT (112 atoms): 46 s on one shared H100.", "single points on a second search's paths with the learned potential PET-MAD and D3(BJ) (112 atoms): 90 s on 4 vCPUs (Intel Xeon).", "r²SCAN+rVV10 search for saddles and their ends in the DFT code, with the learned potential PET-MAD choosing the steps (112 atoms): 966 s on 16 vCPUs (AMD EPYC).", "rev-vdW-DF2 single point, with a search for lower electronic states, 3 runs (109 to 112 atoms): 135 to 197 s each on 16 vCPUs (AMD EPYC, AMD EPYC 9755).", "RPBE single point, with a search for lower electronic states, 3 runs (109 to 112 atoms): 152 to 349 s each on 16 vCPUs (AMD EPYC 9755, Intel Xeon).", "HSE06-D3(BJ) single point, with a search for lower electronic states, 3 runs (109 to 112 atoms): 32 to 33 s each on one H100.", "ωB97M-V single point, with a search for lower electronic states, 3 runs (109 to 112 atoms): 74 to 78 s each on one H100.", "rev-vdW-DF2 single point of a molecule in the DFT code, with a search for lower electronic states (3 atoms): 36 s on 8 vCPUs (Intel Xeon).", "RPBE single point of a molecule in the DFT code, with a search for lower electronic states (3 atoms): 19 s on 8 vCPUs (Intel Xeon).", "HSE06-D3(BJ) single point of a molecule in the DFT code, with a search for lower electronic states (3 atoms): 19 s on 8 vCPUs (AMD EPYC).", "ωB97M-V single point of a molecule in the DFT code, with a search for lower electronic states (3 atoms): 50 s on 8 vCPUs (AMD EPYC).", "rev-vdW-DF2 single points on 3 structures in the DFT code, with a search for lower electronic states (112 atoms): 1,160 s on 16 vCPUs (Intel Xeon).", "RPBE single points on 3 structures in the DFT code, with a search for lower electronic states (112 atoms): 317 s on 16 vCPUs (AMD EPYC).", "HSE06-D3(BJ) single points on 3 structures in the DFT code, with a search for lower electronic states (112 atoms): 88 s on one H100.", "ωB97M-V single points on 3 structures in the DFT code, with a search for lower electronic states (112 atoms): 205 s on one H100.", "r²SCAN+rVV10 force constants by finite differences in the DFT code, 4 runs (109 to 112 atoms): 1,471 to 3,064 s each on 16 vCPUs (AMD EPYC, AMD EPYC 9755, Intel Xeon).", "r²SCAN+rVV10 force constants by finite differences in the DFT code (3 atoms): 112 s on 8 vCPUs (Intel Xeon)."]}